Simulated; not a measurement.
{"formula": "MgZr2Ge2", "space_group": "P4/mbm", "property": "orbital make-up of the electronic states", "method": {"name": "r²SCAN, with Löwdin's projections of the states", "program": "our DFT code", "known_error": "In our tests on 61 crystals, our DFT code and VASP agreed within 0.05 eV on a centre and 1 point on a share nine times in ten, but another choice of orbitals often changes a share by 10 to 60% of itself, and typically moves a centre by 0.1 eV, or by 0.3 for an early metal's d and 0.7 for a metal's p."}, "notes": ["Our DFT code projects the states on free atoms' orbitals, made orthogonal by Löwdin's method, and our own script averages over energy, so counts and shares are approximate.", "A shell's centre is the mean energy of the middle 80% of its filled states, over all its element's atoms, and its marks are the means around their 10% and 90% points. Its count includes its share of the bonds, so a formally empty shell has one too.", "Energies are from the Fermi level, and states are counted down to −17 eV. A shell may have gaps between its marks, so its centre is a mean and needn't be a level. Weight in a distant band can pull a mark far out, and the centre too.", "Densities of states are of both spins, and are converged to about 5%, except beside narrow peaks and in dips. Those at the Fermi level are averaged over about 0.1 eV, so beside a steep edge they take in its tail.", "The rest of the states lies in shells that aren't named, such as most elements' outer s, or in no orbital, as between the atoms. Most metals' empty p shells aren't projected on, so their neighbours' counts and shares take in part of that weight."], "structure": {"cell": {"a": 7.108, "c": 3.791}, "sites": [["Mg", "2a", 0, 0, 0], ["Zr", "4h", 0.1632, 0.6632, 0.5], ["Ge", "4g", 0.3629, 0.8629, 0]], "relaxed_in": "r²SCAN", "starting_structure": "a calculated one from the Alexandria database"}, "values": {"filled_shells": {"Zr 4d": {"electrons_per_atom": 3.3, "centre_eV": -2.13, "lower_mark_eV": -6.2, "upper_mark_eV": -0.3}, "Ge 4s": {"electrons_per_atom": 1.4, "centre_eV": -9.1, "lower_mark_eV": -10.5, "upper_mark_eV": -6.2}, "Ge 4p": {"electrons_per_atom": 3.2, "centre_eV": -3.04, "lower_mark_eV": -5.4, "upper_mark_eV": -0.9}}, "states_at_the_fermi_level_per_eV_per_atom": 0.38, "mean_states_per_eV_per_atom_in_ranges_from_the_fermi_level": {"−1.5 to 0 eV": 0.54, "−0.3 to 0 eV": 0.52, "0 to 0.3 eV": 0.36, "0 to 1.5 eV": 0.52}, "shares_at_the_fermi_level_percent": {"Zr 4d": 78, "Ge 4p": 15, "the rest": 7}, "states_at_the_fermi_level_per_eV_per_atom_of_its_element": {"Zr 4d": 0.74, "Ge 4s": 0.004, "Ge 4p": 0.14}}, "ground_state": {"method": "r²SCAN", "program": "our DFT code", "energy_above_hull_meV_per_atom": 76, "magnetic_order": "none"}, "notes_on_the_results": {"notes": ["Within 1.5 eV of the Fermi level the density of states, per eV and atom and averaged over about 0.1 eV, is highest (0.85) at +0.50 eV. It stays above half of that from +0.28 to +1.08 eV. Within 1.5 eV of the Fermi level it is lowest (0.30) at +1.25 eV."]}, "run_times": {"this_property": ["Our DFT code, r²SCAN single point with density of states (10 atoms, 225 k-points, 1,700-point k-mesh for the density of states): 16 s on 16 vCPUs (AMD EPYC)."]}}